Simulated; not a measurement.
{"formula": "AgPbFeF6", "space_group": "P4_2nm", "property": "band gap", "method": {"name": "HSE06, without phonons or spin–orbit coupling, but for the values that name the coupling", "program": "dft", "known_error": "In our tests on 44 magnetic insulators of 3d metals, HSE06 missed the measured gap, mostly an edge of absorption, by 0.7 eV on average, and was usually too wide."}, "notes": ["Whether the gap is direct is judged in the zone of the magnetic cell, which is twice as large as the crystal's primitive cell and folds its bands.", "Excitations within a partly filled d shell can absorb light far below this gap.", "That is with the moments along c, and is only an estimate, since a magnet's band edges may be other states in the two methods.", "The remaining notes are on the crystal's structure and ground state.", "r²SCAN+U can choose the wrong magnetic order, or give one to a crystal that really has none."], "values": {"band_gap_eV": 3.69, "gap_type": "direct", "least_direct_gap_eV": 3.69, "band_gap_with_spin_orbit_eV": 3.61, "sizes_of_the_largest_moments_within_atomic_spheres_μB": {"Fe": 4.12}}, "structure": {"cell": {"a": 5.239, "c": 10.546}, "sites": [["Ag", "2a", 0, 0, 0], ["Pb", "2a", 0, 0, 0.3249], ["Fe", "2a", 0, 0, 0.6629], ["F", "4c", 0.1797, 0.1797, 0.5287], ["F", "4c", 0.1769, 0.1769, 0.8003], ["F", "4c", 0.2371, 0.2371, 0.1659]], "relaxed_in": "r²SCAN+U (U = 2.5 eV on Fe)", "starting_structure": "a calculated one from the Alexandria database"}, "ground_state": {"method": "r²SCAN+U", "program": "dft", "energy_above_hull_meV_per_atom": 42, "band_gap_eV": 2.25, "band_gap_with_spin_orbit_eV": 2.17, "magnetic_order": "antiferromagnetic"}, "notes_on_the_results": {"notes": ["The gap with spin–orbit coupling is HSE06's, less the 0.08 eV that the coupling takes from the gap in r²SCAN+U on this structure."]}, "run_times": {"this_property": ["HSE06 single point with band energies (36 atoms, 16 k-points, bands at 3 k-points, spin-polarised): 2.1 min on 32 vCPUs (Intel Xeon)."]}}